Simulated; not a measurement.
{"property": "capture of carriers at a defect's level", "host": "wurtzite AlN", "formula": "AlN", "space_group": "P6_3mc", "defect": "B on a site of Al next to Li on a site of Al", "symbol": "B_Al–Li_Al", "level": "(+1/0)", "method": "Every value is calculated by DFT, and not measured, in our plane-wave PAW DFT code. Each is under its method's name: the screened hybrid HSE06; DD-r²SCAN, which is r²SCAN with a share of 1/ε∞ = 0.236 of unscreened exact exchange; the middle-range hybrid HISS; or plain r²SCAN, whose gap is too narrow. The cell has 160 sites, on r²SCAN's lattice, with one mean-value k-point and smooth cutoffs centred on 480 eV (HSE06 and HISS) and 510 eV (DD-r²SCAN and r²SCAN). Each charge's start came from a search of many sites, shapes and spins in r²SCAN and HSE06, on an earlier build. HSE06 relaxed those starts. To find two states that a downhill path joins, one charge's structure is then given the other charge and relaxed. Each method relaxed both states at those spins, and followed each along the line through the minima, with closed shells kept unpolarised. Lower electronic states were searched for at both minima's structures, and not at the other points. The points take a looser SCF tolerance than the default, which moved a test's energy by under 0.2 meV. Where the carrier leaves its orbital on the defect, the difference of the two curves is extended as a straight line. Levels have Kumagai and Oba's correction (Phys. Rev. B 89, 195205), and count from that method's own band edges. The ions beyond the cell are added, as a second vibration that a point charge displaces, to the relaxation energies, Huang–Rhys factors, light, barriers and cross-sections. Cross-sections follow Alkauskas, Yan and Van de Walle (Phys. Rev. B 90, 075202), on each method's anharmonic curves. All take HSE06's electron–phonon coupling with the bands within 26 meV of the edge, uncorrected for the cell's charge, and a point charge's Sommerfeld factor at HSE06's harmonic mean mass. That analysis is by our own code. There is no spin–orbit coupling, dispersion term, vibrational entropy or narrowing of the gap by vibrations.", "lab_check": {"result": "This kind missed most of the marks that were set before it was compared with measurements. Only its levels passed. The figures are HSE06's, mostly for Si, Ge and GaN, and no gate oxide or silicon nitride was checked.", "levels": "Passed in HSE06 and DD-r²SCAN, and missed in the other two. 55 of 57 were found, and missed by 0.13 eV on average (10% of the gap), and by up to 0.67. DD-r²SCAN's missed by 0.13, HISS's by 0.18 and r²SCAN's by 0.28. Differences within a host missed by 0.14 eV, which is 90% of their mean size, though those over 0.2 eV had the right sign in 93% of pairs. The only three in oxides (Ga₂O₃ and ZnO) were all about 0.4 eV too shallow (34 to 71% of their depth). HSE06's gaps of GaN and AlN are 8% too narrow, and the other hybrids' 5 to 16% too wide. Oxides' gaps may be further off.", "relaxation_energies": "Missed. 20 were too large by 0.17 eV on average (53% of the measured mean), as an offset and not a factor, and the other hybrids' were larger still. In GaN about 0.07 eV of that comes from how the measured ones are defined. Changes within a host were good to 28%, and those over 0.1 eV had the right sign in 96% of pairs. Ten phonon energies were 37% too low, largely as they leave out the ions beyond the cell.", "light": "Missed. All 16 energies were too low, by 0.45 eV on average (17%; DD-r²SCAN's missed by 12% and HISS's by 11%) and by up to 1.3 in ZnO, though changes over 0.2 eV within a host all had the right sign. Ten widths in GaN were within 11% on average, but their order was unreliable.", "cross_sections": "Missed badly. 30 of 44 got a value. The 16 that release under three times their relaxation energy were off by a median factor of 10, and by up to 10⁵. The other 14 were off by a median factor of about 6,000, and by up to 10¹⁰ or more, nearly all too low, as were all 7 at attractive centres.", "barriers": "Missed. The cross-sections' own had a value for only 11, which missed by 0.02 eV on average, or as much as their size. Of the 16 classical barriers on the curves, 8 were under 0.1 eV, and the rest were 0.12 to 2.3 eV. So a high barrier or a small cross-section here doesn't show that the real capture is slow."}, "known_error": "A random sample, of 69 levels of 25 defects, was repeated in HSE06 in a cell about twice as large, at one k-point. In gaps over 2 eV the levels moved by 0.3% of the gap on average, the relaxation energies by 1.5% of their mean and the barriers by 5% of theirs. In narrower gaps those were 1.3%, 7% and 27%, the last mostly in a few cases. Cross-sections typically moved under twofold, but at worst by over 10⁵ (in Ge). By the later, fuller set of those repeats, about one in nine distances between the minima, and one in seven Huang–Rhys factors, moved by 10% or more. Searching 26 crossings in all coordinates changed their barriers by about 20% of their mean, and lowered 5 by over 0.1 eV. In a small cell, VASP's HSE06 repeated 172 sums of the two relaxation energies to 0.3% of their mean in the wider gaps, and to 0.5% in the narrower. In one more it ended in another electronic state, and was 55% higher. A barrier that rests on an extended curve is rough. Searching 61 defects again, with three times the random moves, found a lower state at 7 of their 183 stable charges (4%).", "definitions": "Q is the mass-weighted distance along the straight line from the higher charge's minimum (x = 0) to the lower's (x = 1). A charge's relaxation energy is its energy at the other's structure above its own minimum. Its phonon energy is from the cell's curvature along Q about that minimum, and its Huang–Rhys factor counts the phonons in its relaxation. A barrier on the curves is the least classical energy at which the two states meet, with the carrier at its band's edge. Tunnelling or a crossing off the line can make a real activation energy far lower, and a repulsive centre's field adds to it. Marcus's is (released − λ)²/4λ, for the mean relaxation energy λ, where the two are within twofold. A capture is inverted if it releases more than the final charge's relaxation energy. Light's energies are vertical ones, between the level and that band's edge. They're given where they lie in the gap and both charges keep the carrier on the defect, and don't show that it glows. A width is at half height, for a Gaussian. It takes one vibration along the line for all those in the cell, and so is narrower than they would give wherever soft and stiff ones both take part. A cross-section is for direct capture by many phonons alone, into one final structure, and is the coefficient over √(3kT/m), with the density-of-states mass. It leaves out capture through excited or hydrogen-like states, other vibrations, Auger capture and light, so a real one can be far larger. The carrier is taken to be in its band, though many oxides trap holes by themselves. A host's atom between the sites, with an empty site beside it, has sometimes just swung aside by about 1 Å, with its bonds whole. A small v is a vacancy.", "notes_with_values_in_HSE06_unless_they_name_another_method": ["Some of these results are doubtful; see the notes after them."], "band_gap_eV": {"HSE06": 5.59, "DD-r²SCAN": 6.65, "HISS": 6.62, "r²SCAN": 4.91}, "level_above_valence_band_eV": {"HSE06": 0.47, "DD-r²SCAN": 1.01, "HISS": 0.94, "r²SCAN": 0.01}, "distance_between_the_minima_u½Å": {"HSE06": 1.28, "DD-r²SCAN": 1.31, "HISS": 1.33, "r²SCAN": 1.12}, "longest_move_of_an_atom_Å": {"HSE06": 0.14, "DD-r²SCAN": 0.14, "HISS": 0.14, "r²SCAN": 0.13}, "part_of_each_relaxation_energy_from_ions_beyond_the_cell_eV": 0.2, "states": [{"charge": 1, "net_spin_μB": 1, "structure_in_HSE06": "One B lies on a 4-fold site of Al, with 4 N at 1.61 to 1.66 Å. One Li lies on a 4-fold site of Al, with 4 N at 1.91 to 2.25 Å. Those two atoms are 3.17 Å apart.", "relaxation_is_a_rough_one_from_an_extended_curve_in": "r²SCAN", "relaxation_energy_eV": {"HSE06": 0.74, "DD-r²SCAN": 0.86, "HISS": 0.94, "r²SCAN": 0.48}, "phonon_energy_meV": {"HSE06": 54, "DD-r²SCAN": 57, "HISS": 58, "r²SCAN": 49}, "Huang_Rhys_factor": {"HSE06": 12.0, "DD-r²SCAN": 13.0, "HISS": 14.0, "r²SCAN": 7.5}}, {"charge": 0, "net_spin_μB": 2, "structure_in_HSE06": "One B lies on a 4-fold site of Al, with 4 N at 1.61 to 1.66 Å. One Li lies on a 4-fold site of Al, with 4 N at 1.89 to 2.33 Å. Those two atoms are 3.28 Å apart.", "relaxation_energy_eV": {"HISS": 0.94}, "phonon_energy_meV": {"HSE06": 57, "DD-r²SCAN": 61, "HISS": 63, "r²SCAN": 50}, "Huang_Rhys_factor": {"HSE06": 10.0, "DD-r²SCAN": 12.0, "HISS": 13.0, "r²SCAN": 7.5}}], "electron_capture": {"reaction": "B_Al–Li_Al(+1) + e⁻ → B_Al–Li_Al(0)", "centre": "attractive", "energy_released_eV": {"HSE06": 5.13, "DD-r²SCAN": 5.64, "HISS": 5.68, "r²SCAN": 4.9}, "barrier_rests_on_an_extended_curve_in": "HSE06, DD-r²SCAN, HISS and r²SCAN", "barrier_on_the_curves_eV": {"HSE06": "over 2.5", "DD-r²SCAN": "over 2.5", "HISS": "over 2.5", "r²SCAN": "over 2.5"}, "Marcus's_barrier_eV": {"HSE06": "over 2.5", "DD-r²SCAN": "over 2.5", "HISS": "over 2.5", "r²SCAN": "over 2.5"}, "emitted_light_eV": {"HSE06": 4.46, "DD-r²SCAN": 4.82, "HISS": 4.74, "r²SCAN": 4.41}, "absorbed_light_that_frees_the_carrier_eV": {"DD-r²SCAN": 6.5}, "doubts_on_the_cross_section": "In HSE06 the capture releases over three times its relaxation energy, where one vibration gives far too little, and other routes usually take over. An attractive centre often captures much faster through its hydrogen-like states.", "direct_multiphonon_cross_section_at_300_K_cm²": {"HSE06": "under 1e-24", "DD-r²SCAN": "under 1e-24", "HISS": "under 1e-24", "r²SCAN": "under 1e-24"}, "in_HSE06": {"coupling_eV_per_u½Å": 0.011, "coupling_taken_at": "B_Al–Li_Al(0)", "Sommerfeld_factor_at_300_K": 11.0}}, "hole_capture": {"reaction": "B_Al–Li_Al(0) + h⁺ → B_Al–Li_Al(+1)", "centre": "neutral", "energy_released_eV": {"HSE06": 0.47, "DD-r²SCAN": 1.01, "HISS": 0.94, "r²SCAN": 0.01}, "barrier_rests_on_an_extended_curve_in": "DD-r²SCAN", "barrier_on_the_curves_eV": {"HSE06": 0.03, "DD-r²SCAN": 0.01, "HISS": 0.0}, "Marcus's_barrier_eV": {"HSE06": 0.02, "DD-r²SCAN": 0.01, "HISS": 0.0, "r²SCAN": 0.12}, "emitted_light_eV": {"DD-r²SCAN": 0.15}, "absorbed_light_that_frees_the_carrier_eV": {"HSE06": 1.14, "DD-r²SCAN": 1.83, "HISS": 1.88, "r²SCAN": 0.49}, "doubts_on_the_cross_section": "In HSE06 the curves cross close to the minimum at which the coupling was taken, where a coupling that is linear in the move vanishes, so the cross-section may be off tenfold or more, mostly by being too small.", "direct_multiphonon_cross_section_at_300_K_cm²": {"HSE06": 1.1e-15, "r²SCAN": 3.6e-16}, "in_HSE06": {"coupling_eV_per_u½Å": 0.12, "coupling_taken_at": "B_Al–Li_Al(0)", "Sommerfeld_factor_at_300_K": 1.0, "coefficient_at_300_K_cm³_per_s": 1e-08, "cross_section_cm²": {"150 K": 1.3e-15, "450 K": 1.1e-15}, "its_activation_energy_near_300_K_eV": 0.0}}, "agreement_between_methods": {"the_level_lies": {"in the gap's lower half": "HSE06, DD-r²SCAN, HISS and r²SCAN"}, "the_lower_barrier_on_the_curves_is": {"the hole's": "HSE06, DD-r²SCAN, HISS and r²SCAN"}, "the_electron's_capture_is": {"inverted": "HSE06, DD-r²SCAN, HISS and r²SCAN"}, "the_hole's_capture_is": {"not inverted": "HSE06, HISS and r²SCAN", "inverted": "DD-r²SCAN"}, "range_of_λ_among_the_hybrids_as_percent_of_its_mean": 29}, "atoms_in_HSE06": {"orbital_that_takes_the_carrier": "By Löwdin's projections at x = 0.5 and one k-point, which can make like atoms differ, it has 69% on N6 (mostly p) and 6% on N8 (mostly p), and 4% on the half of the atoms that is furthest from the defect.", "bonds_and_near_distances_that_change_most_Å_from_+1_to_0": ["N6–Li1 2.102 → 1.894", "N1–Li1 2.196 → 2.325", "Al2–N6 1.894 → 1.821", "Al1–N6 1.923 → 1.853", "Al3–N6 1.902 → 1.835", "Al2–N4 1.913 → 1.955"], "columns": "atom | place at x = 0, in Å from the defect's middle | move to x = 1, in Å | moments at x = 0 and 1, in μB | Bader charges likewise", "nearest_atoms": ["B1 | -1.58 0.02 0.10 | 0.01 0.01 -0.01 | 0.02 0.02 | 2.19 2.19", "Li1 | 1.58 -0.02 -0.10 | 0.11 0.07 -0.01 | 0.02 0.04 | 0.88 0.87", "N1 | -0.40 -0.88 -0.52 | 0.00 0.00 0.00 | 0.67 0.68 | -1.76 -1.75", "N2 | -1.52 0.01 1.75 | 0.00 0.00 0.00 | 0.01 0.00 | -2.40 -2.40", "N3 | -2.90 -0.79 -0.46 | -0.01 0.00 0.00 | 0.10 0.09 | -2.31 -2.33", "N4 | -1.52 1.58 -0.46 | 0.00 0.00 0.00 | 0.00 0.00 | -2.39 -2.39", "N5 | 3.22 -0.92 -0.52 | 0.04 -0.04 -0.01 | 0.05 0.05 | -2.39 -2.41", "N6 | 1.60 2.02 -0.60 | 0.00 -0.12 0.07 | -0.67 0.07 | -1.81 -2.40", "N7 | 1.60 0.01 2.14 | 0.00 -0.01 0.02 | 0.64 0.64 | -1.84 -1.85", "Al1 | 1.61 1.81 -2.52 | -0.01 -0.01 0.13 | -0.02 0.01 | 2.48 2.48", "Al2 | -0.04 2.65 0.10 | 0.08 -0.02 -0.03 | -0.03 0.00 | 2.48 2.48", "Al3 | 3.23 2.73 0.08 | -0.08 -0.04 -0.03 | -0.02 0.00 | 2.48 2.48", "N8 | 0.03 4.44 -0.53 | -0.02 0.02 0.01 | -0.05 0.00 | -2.44 -2.48", "N9 | 3.16 4.50 -0.54 | 0.00 0.01 0.01 | -0.04 0.00 | -2.46 -2.48"]}, "curves_in_HSE06": {"columns": "x | Q in u½Å | the cell's energy in eV above its own minimum, of B_Al–Li_Al(+1) | of B_Al–Li_Al(0). Brackets mark a point that the curve leaves out, as one charge's electrons are changing their state there or before it, and a dash one that wasn't obtained.", "points": ["-2.19 | -2.82 | 2.587 | (3.597)", "-1.59 | -2.04 | 1.392 | (2.298)", "-1.03 | -1.33 | 0.595 | (1.398)", "-0.50 | -0.64 | 0.140 | (0.822)", "0.00 | 0.00 | 0.000 | (0.468)", "0.25 | 0.32 | 0.035 | 0.299", "0.50 | 0.64 | 0.141 | 0.145", "0.75 | 0.96 | 0.312 | 0.038", "1.00 | 1.28 | 0.537 | 0.000", "1.48 | 1.90 | (0.790) | 0.159", "1.93 | 2.48 | – | 0.616", "2.38 | 3.06 | – | 1.414", "2.84 | 3.65 | – | 2.616"]}, "host_crystal": {"primitive_cell_Å": ["3.1071 0.0000 0.0000", "-1.5536 2.6908 0.0000", "0.0000 0.0000 4.9789"], "supercell_matrix": [[-4, 0, 0], [1, -2, 2], [2, 5, 0]], "nearest_image_Å": 12.4, "means_over_directions_in_r²SCAN": {"optical_permittivity": 4.24, "static_permittivity": 8.23, "mean_longitudinal_optical_phonon_meV": 113}, "masses_of_one_band_and_valley_in_HSE06": {"electron": {"density_of_states": 0.3, "harmonic_mean": 0.3}, "hole": {"density_of_states": 1.6, "harmonic_mean": 0.64}}}, "notes_on_the_results": {"notes_with_values_in_HSE06_unless_they_name_another_method": ["This B_Al–Li_Al(+1) lies 0.20 eV above the lowest that was found at that charge, and so is metastable. The level between the two charges' lowest states is at 0.67 eV from the valence band's edge.", "The search for starts, in HSE06 or r²SCAN, met a state well under its own lowest B_Al–Li_Al(+1), at this charge or another, in which the host had rearranged further or another defect had formed. That state wasn't taken as a start.", "B_Al–Li_Al(+1) has opposed moments, and may be a broken-symmetry stand-in for its true spin state.", "In HSE06, DD-r²SCAN, HISS and r²SCAN B_Al–Li_Al(0) changes its electronic state on the way to the conduction band, probably as its remaining hole hops to the carrier's atom. Its curve is extended from before that change.", "In DD-r²SCAN the curves leave out one or more points at or between the minima, from where the energy or slope breaks from their trend, so barriers beyond that are less sure."]}, "run_times": ["HSE06 relaxation and search for lower electronic states in our DFT code, 4 runs (160 atoms): 17 to 43 s each on one H100.", "HSE06 in our DFT code: both charges' relaxations, the points of both curves, and the searches for lower electronic states (160 atoms): 167 s on one H100.", "HSE06 relaxation of the perfect supercell, and band edges in the primitive cell, in our DFT code (160 atoms): 16 s on one H200.", "HSE06 electron–phonon couplings with the band edges in our DFT code (160 atoms): 99 s on one H100.", "DD-r²SCAN in our DFT code: both charges' relaxations, the points of both curves, and the searches for lower electronic states (160 atoms): 196 s on one H100.", "DD-r²SCAN relaxation of the perfect supercell, and band edges in the primitive cell, in our DFT code (160 atoms): 17 s on one H200.", "HISS in our DFT code: both charges' relaxations, the points of both curves, and the searches for lower electronic states (160 atoms): 294 s on one H100.", "HISS relaxation of the perfect supercell, and band edges in the primitive cell, in our DFT code (160 atoms): 34 s on one H200.", "r²SCAN in our DFT code: both charges' relaxations, the points of both curves, and the searches for lower electronic states (160 atoms): 827 s on 32 vCPUs (AMD EPYC 9755).", "r²SCAN relaxation of the perfect supercell, and band edges in the primitive cell, in our DFT code (160 atoms): 12 s on one H200."]}